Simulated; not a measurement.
{"material": "amorphous SiO₂/largely crystalline HfO₂ with an oxide layer of 75% Nd and 25% Sm", "family": "dipole layers between amorphous silica and largely crystalline hafnia", "design": {"dopant": "Sm", "codopant": "Nd", "share": 75}, "added_cations_1e14_per_cm2": {"Nd": 5.44, "Sm": 1.81}, "method": "Learned potentials made this structure. NEP89 quenched the two films, and PET-MAD relaxed them, and then, with every mass set to 25 u, melted the middle of the stack at 5000 K, held it at 3200 K for 4.5 ps, cooled it to 1400 K in 9 ps and then to 100 K, and relaxed it. r²SCAN in our DFT code at 500 eV (PAW, Γ point, dipole correction) then relaxed it for up to 12 steps, towards 0.12 eV/Å. Atoms tagged 0 stayed where the potentials put them, and those tagged 2 moved as one body. The undoped stacks' and crystalline oxides' values were calculated beforehand in our DFT code, with the same PAW files. A threshold shift is the vacuum step of a blank, which is the same stack with a layer of HfO₂, less this stack's. The learned potential is poor for open 4f shells, so it melted La in place of Nd, and only the DFT relaxation tells the two apart. There Nd is trivalent, with its 4f electrons held in the core, so their levels are left out of the gap. The learned potential is poor for open 4f shells, so it melted Y in place of Sm, and only the DFT relaxation tells the two apart. There Sm is trivalent, with its 4f electrons held in the core, so their levels are left out of the gap.", "check_against_measurements": "This method missed its check: for six elements, differences between mean shifts were 0.32 V off, where 0.25 was allowed and predicting no change gives 0.44. That supports a large change's direction, and not its size. The other quantities are unchecked. No measured shift was compared for Nd. No measured shift was compared for Sm.", "limits": "There is no silicon channel, gate metal or fixed charge, and the layer was put at the interface by hand. The potentials have no explicit long-range electrostatics. PET-MAD's energies favour large dipoles more than r²SCAN's do, so it probably exaggerates differences between layers. The slab's free faces can set its gap. The melt's height is fixed by an assumed volume for each oxide, which the added thickness mostly repeats.", "note": "This is one small glass. Its step scatters from glass to glass by 0.6 to 1.2 V, depending on the layer, so only the mean of many is a prediction. A state's shares are as our DFT code divides it among the atoms, and another division would give other shares.", "caution": "Some of these results are doubtful; see the notes after them.", "zero_of_the_shifts": "The blank only adds HfO₂ to HfO₂, which should shift nothing, yet its vacuum step lies 0.26 ± 0.05 V from that of the stack with no layer, for an unknown cause. So the zero of these shifts is unsure by about that much, and those from the blank were mostly more negative than the measured ones.", "threshold_shift_of_all_cells_V": {"mean": -0.48, "standard_error": 0.07, "cells": 128, "mean_from_the_stack_with_no_layer": -0.215}, "r2SCAN": {"vacuum_step_hafnia_less_silica_eV": -0.319, "slab_gap_eV": 4.345, "highest_filled_state_shares": {"O": 0.95, "Si": 0.0, "Hf": 0.05, "Nd": 0.0, "Sm": 0.0}, "lowest_empty_state_shares": {"O": 0.62, "Si": 0.35, "Hf": 0.0, "Nd": 0.02, "Sm": 0.0}, "threshold_shift_V": -1.3, "largest_force_left_eV_per_angstrom": 0.666, "dopants": {"Nd": {"effective_coordination_number": 6.28, "oxygen_bond_angstrom": 2.432, "share_of_its_oxygens_on_Si": 0.48, "share_of_its_oxygens_on_Hf": 0.56}, "Sm": {"effective_coordination_number": 6.19, "oxygen_bond_angstrom": 2.375, "share_of_its_oxygens_on_Si": 0.64, "share_of_its_oxygens_on_Hf": 0.36}}, "Si_O_Si_bridges": 41, "oxygens_on_one_Si": 14, "O_O_bonds": 0}, "structure_from_the_learned_potentials": {"cell_angstrom": [10.5, 10.5, 30.0], "elements": "O O O O O O Si Si O Si Si O Si Si O O O Si O O O O O Si O Si O O O O O O Si O O Si Si Si O Si O O O O Si O O O Si O O Si Si Si O Si O O O Si O Si O O O Si O O O Si O O O Hf O Hf O O Hf O O O O O Hf Hf O O O O O O Hf O Hf O O O O Hf O O O O O O Hf Hf Hf Hf O O Hf O O O Hf Hf O O O Hf O O O Hf Hf Hf O Hf O O O Hf Hf O O Hf O O O O O Hf O O Nd Nd Sm O Nd O Sm O O O O O Nd O O O Nd Nd", "tags": "01001011010111000000111110000110010111011001010100001110001000111111111121122112221212221211211211112221111212112222212221212222212112111211211111111111111111111111", "positions_angstrom": [[6.141, 8.973, 7.759], [3.087, 5.939, 10.651], [9.391, 1.949, 9.518], [10.166, 5.298, 6.712], [1.019, 7.66, 10.277], [6.963, 2.756, 8.871], [8.357, 3.232, 9.633], [9.932, 1.36, 12.734], [1.742, 6.793, 5.94], [4.387, 10.307, 10.866], [8.683, 5.002, 7.319], [9.042, 0.592, 11.61], [9.735, 4.376, 12.008], [3.586, 2.688, 14.99], [5.403, 3.307, 6.913], [3.148, 7.397, 8.117], [1.824, 9.548, 8.442], [3.17, 6.574, 6.713], [3.683, 3.306, 8.891], [4.172, 9.455, 9.508], [4.778, 1.344, 10.436], [9.223, 5.31, 13.217], [7.182, 8.924, 13.617], [3.935, 2.74, 10.4], [5.425, 9.663, 11.91], [0.199, 6.823, 6.463], [8.494, 9.266, 7.035], [4.538, 7.1, 5.984], [6.724, 8.22, 5.463], [2.563, 2.426, 11.252], [1.71, 6.868, 12.73], [7.877, 6.436, 7.097], [0.592, 8.653, 9.029], [5.721, 6.397, 11.258], [10.077, 9.801, 9.512], [9.042, 0.425, 9.989], [0.857, 7.675, 13.97], [8.537, 2.077, 15.341], [7.638, 0.006, 9.273], [5.576, 9.241, 13.508], [9.835, 2.741, 16.063], [3.407, 5.007, 6.964], [8.854, 4.558, 8.892], [9.902, 8.213, 13.703], [5.357, 8.448, 6.402], [0.446, 5.165, 11.186], [4.016, 9.436, 6.744], [2.98, 4.146, 14.882], [8.147, 7.855, 6.253], [7.968, 3.675, 6.633], [6.979, 1.038, 6.926], [7.304, 10.127, 7.746], [2.409, 1.248, 12.391], [4.735, 5.504, 10.409], [6.808, 4.378, 16.832], [4.506, 4.257, 7.88], [0.11, 7.644, 7.865], [5.345, 5.358, 8.793], [7.568, 1.095, 16.135], [3.329, 9.028, 8.192], [9.567, 7.525, 5.485], [6.842, 2.643, 7.261], [8.407, 3.848, 11.151], [10.244, 2.947, 12.598], [3.008, 10.408, 11.723], [6.316, 3.93, 15.356], [4.964, 7.734, 13.779], [3.194, 1.936, 16.389], [4.744, 3.98, 11.074], [1.572, 6.385, 11.128], [9.176, 1.082, 14.157], [0.923, 0.766, 12.806], [10.374, 3.554, 24.535], [3.426, 9.284, 19.225], [6.892, 7.763, 20.6], [10.372, 10.244, 23.009], [5.123, 9.126, 22.722], [6.913, 5.224, 20.798], [5.101, 6.621, 20.415], [5.122, 6.404, 22.523], [5.123, 3.874, 22.713], [6.871, 3.555, 24.532], [3.382, 0.025, 20.862], [8.622, 9.129, 22.717], [5.142, 1.482, 20.362], [6.873, 4.993, 23.003], [10.375, 6.36, 24.475], [10.37, 1.111, 24.486], [5.372, 2.684, 18.61], [1.622, 9.124, 22.718], [10.348, 5.242, 20.903], [3.333, 2.491, 20.326], [1.622, 7.652, 24.106], [1.738, 7.964, 18.674], [2.046, 8.125, 16.583], [8.624, 3.879, 22.72], [8.68, 0.015, 18.885], [1.962, 8.691, 14.608], [6.871, 2.56, 20.64], [6.938, 9.243, 19.149], [5.13, 1.153, 22.525], [8.623, 6.407, 22.52], [3.37, 8.8, 24.537], [6.887, 0.022, 20.82], [3.374, 5.283, 20.753], [1.58, 0.04, 18.948], [6.932, 3.963, 19.075], [1.623, 2.405, 24.111], [8.62, 6.636, 20.362], [5.122, 7.653, 24.109], [0.2, 9.299, 16.947], [8.653, 2.783, 18.868], [10.375, 4.991, 23.003], [3.373, 6.358, 24.478], [1.627, 6.401, 22.52], [10.371, 8.802, 24.534], [3.373, 10.238, 23.008], [10.326, 9.201, 19.125], [6.872, 6.361, 24.478], [6.873, 8.802, 24.535], [8.624, 1.159, 22.526], [1.598, 1.418, 20.438], [1.625, 3.872, 22.716], [8.616, 8.015, 18.764], [3.374, 3.552, 24.534], [3.374, 4.99, 23.004], [8.622, 7.657, 24.105], [5.124, 2.407, 24.108], [3.375, 1.11, 24.478], [8.611, 1.384, 20.41], [1.619, 1.152, 22.528], [3.344, 7.792, 20.629], [6.658, 9.157, 17.046], [6.873, 10.244, 23.01], [10.298, 3.966, 19.32], [10.356, 10.475, 20.841], [5.338, 5.434, 18.76], [8.623, 2.406, 24.112], [5.14, 0.074, 18.875], [10.38, 2.537, 20.768], [6.877, 1.112, 24.486], [1.239, 2.616, 18.588], [1.339, 5.277, 18.781], [1.666, 6.568, 20.356], [3.276, 9.579, 17.097], [5.123, 10.292, 14.607], [3.355, 3.969, 18.516], [9.46, 5.234, 15.634], [3.503, 6.159, 14.264], [7.953, 6.838, 15.528], [8.539, 9.222, 15.493], [10.421, 7.734, 20.53], [5.331, 0.53, 16.581], [0.906, 6.559, 15.233], [3.537, 6.757, 16.343], [5.705, 5.229, 14.595], [8.709, 5.292, 18.794], [3.161, 1.761, 13.729], [5.875, 6.874, 16.819], [5.238, 2.701, 15.241], [5.106, 8.041, 18.864], [7.717, 3.361, 14.669], [1.099, 1.079, 16.834], [7.152, 6.666, 13.016]]}, "structure_after_r2SCAN": {"cell_angstrom": [10.5, 10.5, 30.0], "elements": "O O O O O O Si Si O Si Si O Si Si O O O Si O O O O O Si O Si O O O O O O Si O O Si Si Si O Si O O O O Si O O O Si O O Si Si Si O Si O O O Si O Si O O O Si O O O Si O O O Hf O Hf O O Hf O O O O O Hf Hf O O O O O O Hf O Hf O O O O Hf O O O O O O Hf Hf Hf Hf O O Hf O O O Hf Hf O O O Hf O O O Hf Hf Hf O Hf O O O Hf Hf O O Hf O O O O O Hf O O Nd Nd Sm O Nd O Sm O O O O O Nd O O O Nd Nd", "tags": "01001011010111000000111110000110010111011001010100001110001000111111111121122112221212221211211211112221111212112222212221212222212112111211211111111111111111111111", "positions_angstrom": [[6.141, 8.973, 7.759], [3.066, 5.834, 10.578], [9.391, 1.949, 9.518], [10.166, 5.298, 6.712], [1.018, 7.61, 10.219], [6.963, 2.756, 8.871], [8.357, 3.225, 9.635], [10.056, 1.289, 12.578], [1.742, 6.793, 5.94], [4.584, 10.314, 10.801], [8.683, 5.002, 7.319], [8.966, 0.598, 11.593], [9.778, 4.303, 11.944], [3.719, 2.891, 14.594], [5.403, 3.307, 6.913], [3.148, 7.397, 8.117], [1.824, 9.548, 8.442], [3.17, 6.574, 6.713], [3.683, 3.306, 8.891], [4.172, 9.455, 9.508], [4.912, 1.346, 10.318], [9.364, 5.296, 13.124], [7.552, 9.286, 13.376], [4.039, 2.716, 10.367], [5.743, 9.609, 11.638], [0.199, 6.823, 6.463], [8.494, 9.266, 7.035], [4.538, 7.1, 5.984], [6.724, 8.22, 5.463], [2.705, 2.364, 11.224], [1.666, 6.682, 12.57], [7.877, 6.436, 7.097], [0.592, 8.653, 9.029], [5.519, 6.454, 11.364], [10.077, 9.801, 9.512], [9.036, 0.427, 9.985], [0.795, 7.628, 13.661], [8.812, 2.11, 15.123], [7.638, 0.006, 9.273], [5.948, 9.452, 13.279], [10.048, 2.888, 15.832], [3.407, 5.007, 6.964], [8.854, 4.558, 8.892], [9.867, 8.123, 13.196], [5.357, 8.448, 6.402], [0.41, 5.055, 10.976], [4.016, 9.436, 6.744], [3.294, 4.333, 14.108], [8.147, 7.855, 6.253], [7.968, 3.675, 6.633], [6.979, 1.038, 6.926], [7.304, 10.127, 7.746], [2.478, 1.154, 12.299], [4.743, 5.487, 10.386], [7.029, 4.395, 16.256], [4.506, 4.257, 7.88], [0.11, 7.644, 7.865], [5.345, 5.358, 8.793], [7.82, 1.138, 15.893], [3.329, 9.028, 8.192], [9.567, 7.525, 5.485], [6.842, 2.643, 7.261], [8.402, 3.813, 11.148], [10.36, 2.875, 12.454], [3.32, 10.385, 11.805], [6.576, 3.938, 14.756], [5.503, 7.937, 13.758], [3.412, 2.417, 16.134], [4.833, 3.965, 11.036], [1.52, 6.262, 10.987], [9.62, 1.013, 14.127], [0.97, 0.583, 12.318], [10.542, 3.513, 23.925], [3.576, 9.272, 18.647], [7.064, 7.707, 19.988], [10.541, 10.203, 22.4], [5.291, 9.085, 22.112], [7.112, 5.189, 20.151], [5.25, 6.579, 19.793], [5.29, 6.363, 21.913], [5.292, 3.834, 22.103], [7.039, 3.514, 23.923], [3.53, -0.009, 20.285], [8.791, 9.088, 22.107], [5.315, 1.454, 19.812], [7.041, 4.952, 22.393], [10.543, 6.319, 23.865], [10.539, 1.07, 23.877], [5.57, 2.609, 17.998], [1.79, 9.084, 22.108], [10.492, 5.202, 20.276], [3.527, 2.462, 19.785], [1.79, 7.611, 23.497], [1.903, 7.939, 18.062], [2.232, 8.137, 15.996], [8.792, 3.838, 22.111], [8.82, -0.024, 18.323], [1.927, 8.726, 14.076], [7.021, 2.541, 20.065], [7.091, 9.201, 18.598], [5.299, 1.112, 21.916], [8.791, 6.366, 21.91], [3.538, 8.759, 23.927], [7.059, -0.006, 20.247], [3.542, 5.252, 20.154], [1.771, 0.021, 18.392], [7.075, 3.929, 18.462], [1.791, 2.364, 23.502], [8.809, 6.595, 19.724], [5.29, 7.612, 23.5], [0.366, 9.475, 16.438], [8.794, 2.772, 18.325], [10.543, 4.95, 22.394], [3.542, 6.317, 23.869], [1.795, 6.361, 21.911], [10.539, 8.761, 23.924], [3.541, 10.198, 22.399], [10.508, 9.217, 18.547], [7.04, 6.32, 23.868], [7.041, 8.762, 23.926], [8.792, 1.118, 21.916], [1.773, 1.397, 19.862], [1.793, 3.831, 22.107], [8.796, 7.995, 18.129], [3.542, 3.511, 23.924], [3.542, 4.949, 22.394], [8.79, 7.616, 23.495], [5.292, 2.366, 23.498], [3.544, 1.069, 23.868], [8.763, 1.362, 19.831], [1.787, 1.111, 21.919], [3.493, 7.76, 20.028], [6.762, 9.185, 16.528], [7.041, 10.204, 22.401], [10.486, 3.887, 18.718], [10.528, 10.455, 20.245], [5.461, 5.39, 18.137], [8.791, 2.365, 23.502], [5.294, 0.01, 18.388], [10.538, 2.507, 20.197], [7.045, 1.071, 23.876], [1.44, 2.564, 18.065], [1.516, 5.235, 18.182], [1.822, 6.538, 19.74], [3.377, 9.725, 16.512], [5.269, 10.603, 14.105], [3.522, 3.936, 18.053], [9.493, 5.317, 15.594], [3.99, 6.289, 13.342], [8.066, 6.992, 15.149], [8.746, 9.292, 15.337], [10.59, 7.702, 19.914], [5.53, 0.737, 16.186], [0.716, 6.796, 15.113], [3.699, 6.841, 15.605], [6.126, 5.282, 13.988], [8.944, 5.281, 18.088], [2.855, 1.694, 13.797], [5.94, 6.952, 16.203], [5.391, 2.801, 14.639], [5.243, 7.998, 18.262], [7.956, 3.204, 14.223], [1.457, 1.09, 16.273], [7.636, 6.977, 12.863]]}, "notes_on_the_results": {"known_limit": "Where our DFT code holds a lanthanide's 4f shell in the core, it uses pslibrary's PAW files with an added f projector. That projector was set by agreement with VASP, so a repeat in VASP isn't wholly independent. "}, "run_times": ["melt and quench of 2 cells with the learned potential PET-MAD, 64 runs (164 atoms): 2,916 to 4,838 s each on 4 vCPUs (AMD EPYC, Intel Xeon).", "r²SCAN relaxation in our DFT code, 128 runs (164 atoms): 154 to 1,115 s each on 16 vCPUs (AMD EPYC, Intel Xeon).", "HSE06 single point in our DFT code, 4 runs (164 atoms): 474 to 1,267 s each on 16 vCPUs (AMD EPYC, Intel Xeon)."]}